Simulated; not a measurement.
{"material": "CrB₂ on Ge(111)", "family": "metallic compounds on silicon and germanium", "design": {"semiconductor": "Ge", "face": "(111)", "contact": "CrB2"}, "method": "Our DFT code. The contact is strained by up to 7% to fit the semiconductor's face, in up to eight orientations. For each, the learned potential PET-MAD searches where the two crystals end and how their outer atoms lie. Cells are ranked by its interface energy plus its energy for straining 1 nm of the contact. The lowest four, of those within 0.4 J/m² of the lowest, are relaxed in r²SCAN with PAW at 480 eV. Each alternates semiconductor and contact, with no vacuum and two interfaces, which are searched separately. Unless the face is polar, its barrier is the mean of the two. The electrostatic potential in the semiconductor's middle places the bulk's HSE06 band edges against r²SCAN's Fermi level, and the result is the mean over the cells. A cell's k-mesh is shifted to leave out the zone's centre and its other high-symmetry points, so that r²SCAN's narrow gap holds the Fermi level back less. VASP supplied the edges' small steps from the k-mesh to the true extrema, and the valence edge's rise by spin–orbit coupling.", "check_against_measurements": {"summary": "This method failed its comparison with measurements on such contacts. Against published barriers of 12 compound contacts on Si and Ge, half of them sputtered nitrides and most with one reading, it was 0.30 eV off (root mean square). The difference between two contacts was 0.36 eV off, which is worse than the 0.26 eV of predicting none, and had the right sign in only 7 of 18 pairs that differ by 0.2 eV or more. Three of the nitrides, including the worst miss, had an amorphous layer at the interface, which the calculation lacks, but it fails without them too. SiGe and interface energies are unchecked. So these values are this method's, and aren't known to be a real contact's.", "properties": {}}, "known_limit": "In the comparison with measurements, six of the seven contacts on Ge whose electron barriers were calculated under 0.35 eV measure 0.49 to 0.60 eV. So a low calculated electron barrier on Ge, or a high one for holes, is probably not a real contact's.", "no_result": "3 of its 3 cells gave no result, as their electrons didn't reach self-consistency, their distances or energies were impossible, or their runs were lost.", "run_times": ["structure search with the learned potential PET-MAD, 4 runs (153 to 275 atoms): 787 to 1,376 s each on 16 vCPUs (AMD EPYC, Intel Xeon)."]}